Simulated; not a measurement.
{"formula": "AgAlSiSe4", "space_group": "I-4", "property": "band gap", "method": {"name": "HSE06, without phonons or spin–orbit coupling, but for the values that name the coupling", "program": "dft", "known_error": "In our tests on 80 compounds of Cu or Ag, HSE06 missed the measured gap by 0.35 eV on average, and was usually too narrow."}, "notes": ["HSE06's band edges were sought on its k-mesh, at points where the ground state's bands lie at or near their edges, and where its own levels pointed to a narrower gap. So a place that symmetry doesn't fix is usually taken from those bands, and is only rough.", "Coordinates of k are in the reciprocal axes of the conventional cell."], "structure": {"cell": {"a": 5.92, "c": 9.968}, "sites": [["Ag", "2a", 0, 0, 0], ["Al", "2b", 0, 0, 0.5], ["Si", "2c", 0, 0.5, 0.25], ["Se", "8g", 0.2218, 0.2445, 0.3605]], "relaxed_in": "r²SCAN+rVV10", "starting_structure": "a calculated one, made by putting other elements into a structure from the Materials Project or the Crystallography Open Database and relaxing it with the learned potential PET-OMat"}, "values": {"band_gap_eV": 3.15, "gap_type": "indirect", "valence_top_at": "near k = (0.66, 0.08, 0)", "conduction_bottom_at": "Γ", "least_direct_gap_eV": 3.42, "least_direct_gap_at": "Γ", "band_gap_with_spin_orbit_eV": 3.13}, "ground_state": {"method": "r²SCAN+rVV10", "program": "dft", "energy_above_hull_meV_per_atom": 6, "band_gap_eV": 2.56, "magnetic_order": "none"}, "notes_on_the_results": {"notes": ["The gap with spin–orbit coupling is HSE06's, less the 0.02 eV that the coupling takes from the gap in r²SCAN on this structure."]}, "run_times": {"this_property": ["HSE06 single point with band energies (7 atoms, 4×4×4 k-mesh, bands at 4 k-points): 16 s on 16 vCPUs (AMD EPYC 9R45).", "r²SCAN single point, 2 runs (7 atoms): 7 s (4×4×4 k-mesh) and 15 s (245 k-points) on 4 vCPUs (AMD EPYC).", "r²SCAN single point with band energies, 3 runs (7 atoms, 4×4×4 k-mesh): from 13 s (bands at 30 k-points) to 17 s (bands at 63 k-points) on 4 vCPUs (AMD EPYC), summing to 45 s.", "r²SCAN+SOC single point with band energies (7 atoms, 4×4×4 k-mesh, with a search for the band edges over many further k-points): 15 s on 16 vCPUs (AMD EPYC).", "Together these used 13 vCPU-minutes.", "Of these, the runs added for a study of the band edges with spin–orbit coupling (methods run: r²SCAN, r²SCAN+SOC) used 8.5 vCPU-minutes.", "A calculation may also rest on runs that weren't added for it."]}}